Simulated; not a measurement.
{"formula": "Fe5Sn7", "space_group": "I4mm", "property": "magnetic moments under pressure", "method": {"name": "r²SCAN, from cells of slightly less and more volume with the shape and atoms relaxed, at 0 K", "program": "dft", "known_error": "In our tests of r²SCAN on three strongly magnetic metals, the net moment's fall with pressure was within 12% of the measured one in two of them, but three times too small in YFe₂, and in 29 crystals whose d ln m/d ln V was 1 or more, another meta-GGA found no magnetic order in half, and typically differed by a factor of two in the rest."}, "notes": ["The values leave out spin–orbit coupling.", "The remaining notes are on the crystal's structure and ground state.", "r²SCAN puts the magnetic metals Cr, Fe and Co too low in energy beside many of their compounds, so one that has been made can seem unstable, most of all where that element is among its competing phases. r²SCAN puts grey tin, the reference for Sn, about 0.1 eV per atom too far below white tin, the metal (against the real difference in Mehl et al., arXiv:2010.07168). So a metal's formation energy can be about 0.1 eV too high for each Sn atom, as our fit to measured intermetallics also finds, with a wide scatter. That changes its energy above the hull only where elemental Sn is a competing phase.", "r²SCAN can give a metal moments that are too large, or that the real one lacks, and can choose the wrong order."], "values": {"log_moment_slope_with_log_volume": 1.04, "hydrostatic_bulk_modulus_GPa": 63.8}, "structure": {"cell": {"a": 8.435, "c": 6.578}, "sites": [["Fe", "2a", 0, 0, 0], ["Fe", "8d", 0.2089, 0, 0.2824], ["Sn", "2a", 0, 0, 0.6032], ["Sn", "4b", 0, 0.5, 0.061], ["Sn", "8c", 0.2185, 0.2185, 0.9566]], "relaxed_in": "r²SCAN", "starting_structure": "a calculated one from the Alexandria database"}, "ground_state": {"method": "r²SCAN", "program": "dft", "energy_above_hull_meV_per_atom": 156, "magnetic_order": "antiferromagnetic"}, "notes_on_the_results": {"notes": ["With 2% less and more volume (steps of 0.02 in ln V), and the shape and atoms relaxed, in the same magnetic order, the pressure changes by +1.37 and −1.18 GPa, which is a bulk modulus of 63.8 GPa. Each 1% of volume changes a by 0.35% and c by 0.30%.", "The integral of the spin density's size, which is 1.22 μB per atom, changes by −2.15% when squeezed and by +2.01% when stretched, so d ln m/d ln V is 1.04."]}, "run_times": {"this_property": ["r²SCAN relaxation in a fixed cell, 8 runs (24 atoms, 180 k-points, spin-polarised): from 69 s (2 steps) to 3.0 min (5 steps) on 16 vCPUs (AMD EPYC), summing to 16 min."]}}